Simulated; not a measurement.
{"formula": "Zr5Si3", "space_group": "P6_3/mcm", "property": "core-level binding energy in X-ray photoemission", "of": {"line": "Si 2p3/2"}, "method": {"name": "HSE06 without the valence electrons' spin–orbit coupling, with a core electron lifted to the Fermi level on one atom in a supercell of 64 atoms, and the valence electrons relaxed (ΔSCF)", "program": "dft", "known_error": "In our tests without moments, this calculation in HSE06 missed 25 measured lines of B to Ti by 0.45 eV on average, mostly on the low side."}, "notes": ["The energies are the calculation's own, with no measured line to set their scale. In the supercell, the DFT code's search for a lower state of the electrons was off. Satellites, vibrations and surfaces are left out."], "structure": {"cell": {"a": 7.998, "c": 5.572}, "sites": [["Zr", "4d", "1/3", "2/3", 0], ["Zr", "6g", 0.2544, 0, 0.25], ["Si", "6g", 0.6114, 0, 0.25]], "relaxed_in": "r²SCAN", "starting_structure": "a measured one from the Crystallography Open Database"}, "values": {"binding_energy_from_the_fermi_level_eV": 98.47, "counted_from": "the Fermi level"}, "ground_state": {"method": "r²SCAN", "program": "dft", "energy_above_hull_meV_per_atom": 22, "magnetic_order": "none"}, "notes_on_the_results": {"notes": ["The same calculation in plain r²SCAN gives 100.05 eV. Part of that difference is the core's own, and alike in all of the element's crystals."]}, "run_times": {"this_property": ["HSE06 single point (16 atoms, 96 k-points): 4.2 min on 16 vCPUs (AMD EPYC).", "HSE06 ΔSCF core-level binding energy from a ground state and a spin-polarised core-hole run (64 atoms, 24 k-points): 85 min on 32 vCPUs (Intel Xeon).", "r²SCAN single point (16 atoms, 96 k-points): 21 s on 4 vCPUs (AMD EPYC).", "r²SCAN ΔSCF core-level binding energy from a ground state and a spin-polarised core-hole run (64 atoms, 24 k-points): 5.7 min on 16 vCPUs (Intel Xeon).", "Together these used 48 vCPU-hours."]}}